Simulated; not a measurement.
{"formula": "Co2Mn3S8", "space_group": "C2/m", "property": "relaxed structure and formation energy", "method": {"name": "r²SCAN", "program": "dft", "known_error": "On compounds other than oxides and halides in our tests, it missed measured formation enthalpies by 0.06 eV per atom and volumes by 1.6% on average. Its competing phases and elements may have used any of our builds. Put on one zero, their energies agreed within 0.13 meV per atom in nine of ten, but about one magnetic run in fifty ended in another state."}, "notes": ["A learned potential took the relaxation's first steps, and DFT finished it. No distortion of lower symmetry was looked for, except any that an order of spins or orbitals brings, so the crystal may be unstable against one.", "The hull is built from a list of measured and predicted phases of these elements, in the same method. Most of those were relaxed by a learned potential and then loosely by DFT, which in a few left the potential's cell as it was.", "In our tests the cohesive energies of 22 transition metals missed by 0.4 eV per atom on average, and a compound carries its elements' errors in proportion.", "A label such as Mn1 counts that element's sites, in the structure's order.", "Our list of phases has no other structure of this formula, so none was compared.", "Its gap is called direct or indirect in the zone of the magnetic cell, which is twice as large as the crystal's primitive cell and folds its bands.", "r²SCAN can choose the wrong magnetic order, or give one to a crystal that really has none."], "caution": "Some of these results are doubtful; see the notes after them.", "values": {"formation_energy_eV_per_atom": -0.682, "energy_above_hull_meV_per_atom": 56, "cohesive_energy_eV_per_atom": 3.97, "band_gap_eV": 0.61, "gap_is_direct": false, "least_direct_gap_eV": 0.83, "density_g_per_cm3": 3.9, "volume_Å3_per_atom": 17.67, "magnetic_order": "antiferromagnetic", "kind_of_order_is_decided_in_this_method": true, "net_moment_μB_per_formula_unit": 0.0, "dimensions_of_bonding": 3, "is_polar": false, "nearest_neighbours_Å": {"Co–S": 2.27, "Mn–S": 2.32}, "neighbours": {"Co": "6 S at 2.27 to 2.32 Å [CoS₆ octahedron, angles 85 to 99°]", "Mn1": "6 S (4 at 2.54 and 2 at 2.55 Å) [MnS₆ octahedron, angles 79 to 101°]", "Mn2": "6 S (2 at 2.32, 2 at 2.33 and 2 at 2.36 Å) [MnS₆ octahedron, angles 86 to 97°]", "S1": "1 Co at 2.32 Å and 3 Mn (2 at 2.36 and 1 at 2.55 Å)", "S2": "1 Co at 2.28 Å and 2 Mn at 2.32 Å", "S3": "2 Co at 2.27 and 2.29 Å and 2 Mn at 2.33 and 2.54 Å"}, "shortest_distances_of_other_pairs_Å": {"Mn–Mn": 3.34, "Co–Mn": 3.36, "Co–Co": 3.37}, "lowest_mixture_of_other_formulas": [{"formula": "CoS2", "space_group": "Pa-3", "share_of_atoms": 0.462, "formation_energy_eV_per_atom": -0.46, "structure_is_from": "the Materials Project"}, {"formula": "MnS", "space_group": "F-43m", "share_of_atoms": 0.308, "formation_energy_eV_per_atom": -1.12, "structure_is_from": "the Materials Project"}, {"formula": "MnS2", "space_group": "P-3m1", "share_of_atoms": 0.231, "formation_energy_eV_per_atom": -0.782, "structure_is_by_analogy": true}], "energy_above_that_mixture_meV_per_atom": 56}, "structure": {"cell": {"a": 11.63, "b": 6.73, "c": 6.217, "beta": 109.22}, "sites": [["Co", "4i", 0.2515, 0, 0.5117], ["Mn", "2a", 0, 0, 0], ["Mn", "4h", 0, 0.252, 0.5], ["S", "4i", 0.122, 0, 0.7261], ["S", "4i", 0.3738, 0, 0.2899], ["S", "8j", 0.1334, 0.241, 0.2902]], "relaxed_in": "r²SCAN", "before_relaxation": {"source": "a calculated one from the Alexandria database", "space_group": "C2/m", "cell": {"a": 11.64, "b": 6.737, "c": 6.213, "beta": 109.68}, "sites": [["Co", "4i", 0.2508, 0, 0.5176], ["Mn", "2a", 0, 0, 0], ["Mn", "4h", 0, 0.2519, 0.5], ["S", "4i", 0.121, 0, 0.7303], ["S", "4i", 0.3717, 0, 0.2932], ["S", "8j", 0.1328, 0.2398, 0.2908]]}}, "notes_on_the_results": {"notes": ["Through its 6 S, Co shares edges with 2 Co and 5 Mn, and corners with 3 Mn. Through its 6 S, Mn1 shares edges with 2 Co and 4 Mn, and corners with 6 Co. Through its 6 S, Mn2 shares edges with 4 Co and 4 Mn.", "The formation energy is relative to ferromagnetic fcc Co (lower in r²SCAN than its usual form), antiferromagnetic δ-Mn (lower in r²SCAN than its usual form) and orthorhombic S₈.", "The MnS in the mixture lies 45 meV per atom below its usual form, which is in space group Fm-3m (COD 9008675).", "Without a U, the gap in r²SCAN of a compound with moments on an open d shell can be several times too narrow."]}, "run_times": {"relaxation_and_ground_state": ["The learned potential PET-OMat, first guess at the structure, which DFT may not use (13 atoms): 12 s on 4 vCPUs (AMD EPYC).", "r²SCAN single point (13 atoms, 48 k-points, spin-polarised): 19 s on 4 vCPUs (AMD EPYC).", "r²SCAN single point, 23 runs (spin-polarised): from 4 s (13 atoms, 96 k-points, light settings) to 23 s (26 atoms, 90 k-points, light settings) on 16 vCPUs (AMD EPYC), summing to 4.8 min.", "r²SCAN relaxation (13 atoms, 96 k-points, spin-polarised, 6 steps): 16 s on 16 vCPUs (AMD EPYC).", "r²SCAN single point (13 atoms, 180 k-points, spin-polarised, light settings): 43 s on 16 vCPUs (AMD EPYC).", "r²SCAN single point with band energies, 3 runs (26 atoms, 90 k-points, spin-polarised): from 21 s (bands at 10 k-points) to 68 s (bands at 122 k-points) on 16 vCPUs (AMD EPYC), summing to 2.2 min.", "Together these used 2.2 vCPU-hours."]}}